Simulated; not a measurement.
{"formula": "RbGeClF2", "space_group": "P2_1/m", "property": "electric field gradients and quadrupole couplings", "method": {"name": "r²SCAN+rVV10", "program": "dft", "known_error": "In our tests on 74 crystals, 83 quadrupole couplings of various elements lay typically 10% from the measured ones, and within 25% four times in five, though small ones can be far off."}, "notes": ["The gradients are for atoms at rest. Vzz is the tensor's principal value of largest size. A coupling is the size of eQVzz/h, for the isotope's tabulated quadrupole moment Q (Stone, IAEA, INDC(NDS)-0833, 2021).", "The remaining notes are on the crystal's structure and ground state.", "The gap of a halide in r²SCAN+rVV10 is typically 25 to 35% too narrow, by our tests."], "values": {"sites": {"Rb": {"Vzz_1e21_V_per_m2": 2.59, "asymmetry": 0.24, "isotope": "87Rb", "quadrupole_coupling_size_MHz": 8.35, "highest_NQR_line_MHz": 4.21}, "Ge": {"Vzz_1e21_V_per_m2": -17.4, "asymmetry": 0.27, "isotope": "73Ge", "quadrupole_coupling_size_MHz": 82.5, "highest_NQR_line_MHz": 13.7}, "Cl": {"Vzz_1e21_V_per_m2": 11.4, "asymmetry": 0.04, "Vzz_axis": "towards a neighbouring Ge", "isotope": "35Cl", "quadrupole_coupling_size_MHz": 22.5, "highest_NQR_line_MHz": 11.3}, "F": {"Vzz_1e21_V_per_m2": 10.5, "asymmetry": 0.04}}}, "structure": {"cell": {"a": 5.433, "b": 5.992, "c": 7.259, "beta": 106.46}, "sites": [["Rb", "2e", 0.1642, 0.25, 0.3274], ["Ge", "2e", 0.3796, 0.25, 0.8718], ["Cl", "2e", 0.8101, 0.25, 0.8468], ["F", "4f", 0.2842, 0.0309, 0.6894]], "relaxed_in": "r²SCAN+rVV10", "starting_structure": "a calculated one, made by putting other elements into a structure from the Materials Project or the Crystallography Open Database and relaxing it with the learned potential PET-OMat"}, "ground_state": {"method": "r²SCAN+rVV10", "program": "dft", "energy_above_hull_meV_per_atom": 66, "magnetic_order": "none"}, "notes_on_the_results": {"notes": ["By Löwdin's projections, Cl's p orbital along the axis of Vzz holds 1.65 electrons, and the two across it 1.93 each on average. These counts move charge from anions to cations, so they compare only between sites with like neighbours, and to about 0.03 electron. In our tests such counts followed large changes of a gradient, but not always those of about 10%."]}, "run_times": {"this_property": ["r²SCAN+rVV10 single point with electric field gradients (10 atoms, 160 k-points): 33 s on 4 vCPUs (Intel Xeon).", "r²SCAN+rVV10 single point (10 atoms, 160 k-points): 27 s on 4 vCPUs (Intel Xeon).", "Together these used 4.0 vCPU-minutes."]}}